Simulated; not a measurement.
{"formula": "Sr2CaWO6", "space_group": "Fm-3m", "property": "quasiparticle band gap", "method": {"name": "G₀W₀ from r²SCAN, without phonons or spin–orbit coupling, but for the values that name the coupling", "program": "dft", "known_error": "In our tests on 47 oxides of early transition metals, G₀W₀ from r²SCAN was nearly always too wide: by 0.3 eV on average against ten band gaps, and by 1.2 against 37 edges of absorption. With Ti, V or Cr that is probably partly because our basis is incomplete."}, "notes": ["For the gap with spin–orbit coupling, each band edge is moved as the coupling moves it in r²SCAN.", "Excitons absorb light below this gap: by some tens of meV in a covalent semiconductor, by up to several tenths of an eV in an oxide, and by 1 to 4 eV where molecular ions or separate groups, such as NO₂⁻ or VO₄³⁻, hold them.", "The DFT code gives the quasiparticle levels, and our own scripts extrapolate them in plane waves and k-points and interpolate them onto a denser mesh of k-points."], "values": {"band_gap_eV": 4.87, "gap_type": "indirect, but nearly direct", "valence_top_at": "Γ", "conduction_bottom_at": "X", "least_direct_gap_eV": 4.94, "least_direct_gap_at": "X", "numerical_error_eV": 0.07, "quasiparticle_weight_at_valence_top": 0.76, "quasiparticle_weight_at_conduction_bottom": 0.81, "gap_between_the_same_states_in_r²SCAN_eV": 3.27, "gap_between_the_same_states_with_bare_exchange_eV": 13.2, "band_gap_with_spin_orbit_eV": 4.85, "gap_type_with_spin_orbit": "indirect", "least_direct_gap_with_spin_orbit_eV": 4.92}, "measured": ["Measured on Sr2CaWO6 (double perovskite, P21/c): band gap 3.51 eV (powder, optical gap quoted from earlier work).", "Measured on Sr2CaWO6 (P21/c): band gap 3.6 eV (powder, diffuse reflectance)."], "structure": {"cell": {"a": 8.262}, "sites": [["Sr", "8c", 0.25, 0.25, 0.25], ["Ca", "4a", 0, 0, 0], ["W", "4b", 0.5, 0.5, 0.5], ["O", "24e", 0.2687, 0, 0]], "relaxed_in": "r²SCAN", "starting_structure": "a calculated one from the Materials Project"}, "ground_state": {"method": "r²SCAN", "program": "dft", "energy_above_hull_meV_per_atom": 68, "band_gap_eV": 3.27, "band_gap_with_spin_orbit_eV": 3.25, "magnetic_order": "none"}, "notes_on_the_results": {"notes": ["On 64 k-points, with the screening and the empty bands cut off at 100 eV, G₀W₀'s gap is an unconverged 4.60 eV. Extrapolating the mesh, from 16 and 64 points, changes that by 0.00 eV. Extrapolating the basis, by runs with harder PAW files and cutoffs of up to 260 eV on a coarser mesh, and by a remainder that is fitted to higher cutoffs in small cells, changes it by +0.27 eV. The numerical error is about ±0.07 eV, mostly from the basis.", "The remaining notes are on the crystal's structure and ground state.", "The crystal lies 68 meV per atom above another structure of this formula, a measured one (COD 2104688) in space group P2_1/c."]}, "run_times": {"this_property": ["G₀W₀@r²SCAN quasiparticle energies with their ground state, 6 runs (10 atoms): from 9 s (4 k-points, 360 bands, 100 eV screening cutoff) to 54 s (4 k-points, 1,389 bands, 260 eV screening cutoff) on 4 vCPUs (Intel Xeon), summing to 2.3 min.", "r²SCAN single point with band energies (10 atoms, 4×4×4 k-mesh, bands at 4 k-points): 8 s on 4 vCPUs (Intel Xeon).", "r²SCAN+SOC single point with band energies (10 atoms, 4×4×4 k-mesh, with a search for the band edges over many further k-points): 11 s on 16 vCPUs (Intel Xeon).", "Together these used 13 vCPU-minutes."]}}